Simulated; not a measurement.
{"material": "amorphous Ti₆₁La₃₁Si₈ oxide", "family": "optical oxide films and glasses", "design": {"base": "Ti", "second": "La", "second_percent": 31, "third": "Si", "third_percent": 8, "fourth": null, "fourth_percent": 0}, "nominal_atomic_percent": {"La": 10.9, "O": 64.85, "Si": 2.81, "Ti": 21.44}, "method": "One cell of this glass, which learned potentials quenched from the melt and DFT then relaxed. One cell's values scatter about the glass's. Springs kept the hot anions from pairing. So fast a quench leaves more disorder than a real glass has, and the composition may really crystallise or unmix. VASP then calculated the cells in r²SCAN+rVV10 at one k-point, without spin. A cell counts as relaxed if no force is over 0.15 eV/Å. A learned potential proposes how the ions follow a strain or a field, and directions in which it slides are pinned. That can leave one cell's modulus a fifth too high. The moduli are Voigt's averages, an upper bound. Neighbours are counted within 1.32 times the cation's usual distance to its three nearest anions, and their means are over the cations. The mean bond length averages each kind of bond's median. The formation energy is from the elements' crystals and molecules, whose runs had their own cutoff and k-meshes, with no correction. The electrons' responses are plain r²SCAN's. The spectrum is of independent electrons on a finer mesh, with the empty bands raised by HSE06's shift. Tauc's line is fitted where α is 30,000 to 200,000 per cm, and no gap is given where it ends well below the cells' lowest transitions. The index is at 633 nm, from ε∞ in a finite field, with that spectrum's dispersion.", "check_against_measurements": {"summary": "Against measurements on dense films and bulk glasses of oxides and oxynitrides, this method's mean error, and its root-mean-square error in a change, were: density 1% low and 5% (45 cases); Young's modulus 18% low and 21% (29 cases); index 1% high and 3% (34 cases); dielectric constant κ 3% low and 37% (76 cases); Tauc gap 13% low and 23% (31 cases, and 1 with no value). Over amorphous materials of all sorts, they were 1% high and 2% for 50 bond lengths, and 1% high and 13% for 53 coordination numbers. No formation energy or thermal conductivity was compared.", "properties": {"density": {"bar": "met", "least_change_taken_as_resolved": "12%"}, "Young's modulus": {"bar": "missed, with an error in a change of 21% (23% among films), against a bar of 11% and 64% for predicting no change", "least_change_taken_as_resolved": "26%"}, "refractive index": {"bar": "missed, with an error in a change of 4.1% among films, against a bar of 3.5% and 19% for predicting no change", "least_change_taken_as_resolved": "7%"}, "dielectric constant κ": {"bar": "missed, with an error in a change of 37% (45% among films), against a bar of 15% and 90% for predicting no change", "least_change_taken_as_resolved": "57%"}, "Tauc gap": {"bar": "missed, with an error in a change of 23%, against a bar of 9% and 39% for predicting no change", "least_change_taken_as_resolved": "26%"}, "mean bond length": {"bar": "missed, with an error in a change of 2.7% among films, against a bar of 2% and 22% for predicting no change", "least_change_taken_as_resolved": "4%"}, "mean coordination number": {"bar": "missed, with an error in a change of 13% (15% among films), against a bar of 10% and 69% for predicting no change", "least_change_taken_as_resolved": "17%"}}}, "known_limit": "In the comparison with measurements, five of nine films with much La or Zr had a calculated κ of 1.6 to 1.8 times the measured one, though two of LaLuO₃ had a third too little. So a rise in κ that comes from adding either may not be real.", "atoms_in_the_cell": {"La": 10, "O": 63, "Si": 3, "Ti": 21}, "density_g_per_cm3": 4.512, "youngs_modulus_gpa": 90.153, "mean_coordination": 5.912, "mean_bond_length_angstrom": 2.132, "formation_energy_ev_per_atom": -3.447, "static_dielectric_constant": 23.534, "refractive_index": 2.147, "tauc_gap_ev": 4.386, "bulk_modulus_gpa": 77.572, "shear_modulus_gpa": 34.507, "electronic_dielectric_constant": 4.404, "hse06_gap_between_levels_at_gamma_ev": 4.342, "failures": [], "structure_from_the_learned_potential": {"cubic_cell_side_angstrom": 10.897, "positions_angstrom": {"La": [[1.884, 7.788, 0.548], [7.315, 4.107, 10.777], [2.154, 0.94, 4.197], [2.964, 4.299, 2.377], [2.035, 1.294, 0.304], [7.36, 9.017, 8.331], [6.882, 10.254, 3.835], [4.921, 2.208, 8.443], [1.317, 1.596, 7.694], [8.925, 7.764, 1.526]], "O": [[7.977, 9.832, 1.703], [2.721, 10.783, 9.167], [8.576, 7.64, 6.468], [5.545, 10.731, 1.79], [0.155, 1.517, 5.645], [7.457, 5.719, 2.057], [0.66, 9.662, 4.527], [3.197, 9.961, 0.863], [0.134, 4.718, 5.996], [5.978, 9.031, 6.038], [3.793, 6.325, 0.94], [3.384, 1.86, 2.206], [1.896, 3.329, 4.353], [1.204, 8.32, 9.225], [0.217, 0.898, 9.574], [6.107, 9.535, 10.446], [10.495, 9.133, 0.152], [6.073, 6.315, 10.833], [1.92, 6.009, 4.118], [9.104, 10.396, 6.038], [4.594, 1.152, 10.63], [3.326, 0.903, 6.464], [2.768, 2.639, 9.385], [7.996, 8.221, 3.867], [8.171, 2.448, 6.157], [2.636, 8.434, 2.921], [4.219, 10.313, 4.13], [3.546, 8.796, 6.76], [9.399, 0.83, 0.72], [5.443, 8.16, 2.365], [6.15, 1.724, 3.291], [9.512, 4.155, 10.887], [0.667, 4.238, 9.201], [0.138, 7.512, 2.552], [8.911, 0.88, 3.69], [1.254, 4.094, 0.8], [9.28, 3.422, 2.652], [10.474, 6.494, 8.129], [8.065, 10.845, 9.689], [6.914, 4.06, 4.267], [5.173, 3.692, 1.289], [5.487, 7.138, 8.132], [9.766, 9.32, 8.507], [4.841, 5.597, 3.291], [0.21, 7.505, 5.692], [3.958, 5.967, 5.924], [4.593, 4.606, 9.215], [1.098, 10.038, 7.14], [2.671, 6.153, 9.506], [5.991, 0.825, 5.832], [5.177, 10.624, 8.182], [0.641, 1.349, 2.372], [2.513, 3.977, 7.122], [6.962, 1.833, 0.705], [4.457, 3.331, 4.674], [6.389, 6.579, 5.368], [8.896, 5.942, 4.609], [3.777, 8.454, 9.625], [8.462, 4.887, 7.212], [0.015, 6.357, 10.842], [6.017, 3.775, 6.583], [7.209, 2.992, 8.663], [8.489, 7.543, 10.002]], "Si": [[7.89, 7.194, 5.075], [0.105, 4.696, 10.684], [7.544, 3.586, 7.193]], "Ti": [[9.886, 10.583, 10.045], [6.025, 2.431, 4.903], [7.192, 10.883, 0.488], [4.549, 6.355, 9.707], [4.152, 9.498, 2.482], [8.266, 4.709, 3.345], [1.176, 7.768, 3.93], [1.842, 4.701, 5.458], [4.651, 10.489, 6.415], [4.915, 7.514, 6.496], [10.716, 9.281, 6.094], [9.336, 1.179, 5.446], [5.22, 1.902, 1.554], [9.796, 1.663, 2.228], [10.2, 7.71, 9.445], [2.483, 4.434, 8.882], [5.23, 5.042, 4.975], [4.43, 10.14, 10.197], [5.447, 6.454, 1.725], [2.401, 9.205, 8.322], [9.854, 5.978, 6.582]]}}, "structure_relaxed_by_dft": {"cubic_cell_side_angstrom": 10.867, "positions_angstrom": {"La": [[1.873, 7.793, 0.555], [7.276, 4.105, 10.746], [2.111, 0.894, 4.171], [2.968, 4.285, 2.393], [2.035, 1.31, 0.293], [7.344, 9.015, 8.279], [6.857, 10.207, 3.83], [4.894, 2.215, 8.381], [1.297, 1.634, 7.672], [8.906, 7.731, 1.523]], "O": [[7.93, 9.782, 1.693], [2.685, 10.767, 9.135], [8.624, 7.655, 6.439], [5.516, 10.703, 1.782], [0.142, 1.48, 5.621], [7.477, 5.689, 2.05], [0.568, 9.598, 4.522], [3.175, 9.939, 0.856], [0.11, 4.637, 5.977], [5.979, 9.023, 6.015], [3.78, 6.344, 0.955], [3.371, 1.843, 2.212], [1.87, 3.28, 4.338], [1.192, 8.298, 9.2], [0.201, 0.916, 9.548], [6.089, 9.529, 10.405], [10.459, 9.103, 0.15], [6.054, 6.311, 10.821], [1.935, 5.967, 4.103], [9.017, 10.362, 6.06], [4.571, 1.159, 10.605], [3.291, 0.908, 6.443], [2.776, 2.643, 9.337], [7.996, 8.191, 3.848], [8.174, 2.461, 6.154], [2.604, 8.457, 2.944], [4.212, 10.302, 4.146], [3.537, 8.783, 6.736], [9.327, 0.782, 0.72], [5.434, 8.164, 2.398], [6.136, 1.717, 3.267], [9.49, 4.095, 10.859], [0.674, 4.209, 9.158], [0.149, 7.454, 2.547], [8.871, 0.85, 3.678], [1.275, 4.051, 0.783], [9.32, 3.394, 2.678], [10.476, 6.442, 8.127], [8.047, 10.834, 9.622], [6.914, 4.045, 4.237], [5.142, 3.683, 1.28], [5.488, 7.146, 8.126], [9.751, 9.277, 8.468], [4.864, 5.592, 3.292], [0.251, 7.442, 5.709], [3.967, 5.981, 5.92], [4.591, 4.619, 9.182], [1.069, 10.002, 7.1], [2.656, 6.15, 9.494], [5.976, 0.853, 5.843], [5.146, 10.607, 8.162], [0.622, 1.264, 2.339], [2.528, 3.979, 7.088], [6.946, 1.835, 0.696], [4.433, 3.35, 4.65], [6.415, 6.559, 5.392], [8.904, 5.916, 4.608], [3.76, 8.438, 9.591], [8.421, 4.918, 7.202], [0.007, 6.321, 10.819], [6.006, 3.787, 6.546], [7.182, 2.988, 8.635], [8.456, 7.53, 9.967]], "Si": [[7.905, 7.173, 5.066], [0.108, 4.658, 10.65], [7.529, 3.597, 7.173]], "Ti": [[9.859, 10.549, 10.001], [5.993, 2.436, 4.865], [7.195, 10.861, 0.47], [4.537, 6.369, 9.693], [4.143, 9.502, 2.47], [8.287, 4.683, 3.339], [1.173, 7.739, 3.931], [1.817, 4.66, 5.43], [4.623, 10.478, 6.372], [4.914, 7.51, 6.486], [10.625, 9.205, 6.105], [9.292, 1.156, 5.439], [5.195, 1.894, 1.545], [9.756, 1.625, 2.222], [10.173, 7.666, 9.422], [2.491, 4.445, 8.852], [5.236, 5.042, 4.993], [4.416, 10.124, 10.122], [5.428, 6.461, 1.742], [2.362, 9.198, 8.274], [9.865, 5.946, 6.571]]}}, "run_times": ["melt and quench on the learned potential PET-MAD-S 1.6 (with VASP's single points, to correct its pressure), 6 runs (97 to 102 atoms): 6,515 to 10,805 s each on 4 vCPUs (AMD EPYC).", "r²SCAN+rVV10 relaxation in VASP, 6 runs (97 to 102 atoms): 587 to 2,002 s each on 16 vCPUs (AMD EPYC).", "r²SCAN response to a field in VASP, 4 runs (97 to 102 atoms): 2,626 to 3,857 s each on 16 vCPUs (AMD EPYC).", "r²SCAN+rVV10 force constants in VASP, 4 runs (97 to 102 atoms): 743 to 1,261 s each on 16 vCPUs (AMD EPYC, Intel Xeon).", "r²SCAN+rVV10 elastic constants in VASP, 6 runs (97 to 102 atoms): 1,671 to 2,525 s each on 16 vCPUs (AMD EPYC, Intel Xeon).", "HSE06 levels in VASP, 4 runs (97 to 102 atoms): 330 to 512 s each on 16 vCPUs (AMD EPYC, Intel Xeon).", "r²SCAN optical spectrum in VASP, 4 runs (97 to 102 atoms): 1,124 to 1,497 s each on 16 vCPUs (AMD EPYC, Intel Xeon)."]}